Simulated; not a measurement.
{"formula": "NaOsOCl4", "space_group": "C2/m", "property": "refractive index and optical absorption", "method": {"name": "r²SCAN+rVV10 by independent particles, moved to HSE06's gap, without excitons, local fields, phonons or spin–orbit coupling", "program": "dft", "known_error": "We have no test on magnets, and in our tests on 54 other crystals with direct gaps over 1.2 eV, it missed the refractive index measured below the gap by 3% on average."}, "notes": ["The shift exceeds the gap that it corrects, so the strength of the absorption near the edge is uncertain. Where that absorption is strong, the index is uncertain too, even at long wavelengths. In a magnet one shift for all transitions is crude, and those within an ion's own shell, which colour many such crystals, are missing. Its magnetic order, with its orbitals, has less symmetry than the given structure, and so adds to any difference between polarisations. Domains, or warmth, would average that part out. Local fields would lower the index and the absorption most for light polarised perpendicular to its layers. In our tests on four layered semiconductors, that index less the one within the layers was 0.2 to 0.6 too high, so a large birefringence may be half the real one, and a small one many times too small or of the wrong sign. If p, d or f levels of Os form a band edge, spin–orbit coupling mixes them, which can brighten a weak or forbidden transition, though not one that parity forbids, and can shrink the spread between polarisations.", "Spin–orbit coupling, which is left out, may change the gap and this spectrum.", "The onsets share the error of HSE06's gap. In our one test on a magnet of a 4d or 5d metal HSE06's gap was about 2 eV wider than the measured one, and in 44 magnetic insulators of 3d metals it missed by 0.7 eV on average.", "The remaining notes are on the crystal's structure and ground state.", "Without a U, the gap in r²SCAN+rVV10 of a compound with moments on an open d shell can be several times too narrow.", "The magnetic orders were compared without spin–orbit coupling, which is strong on Os, and can change which is lowest.", "r²SCAN+rVV10 can choose the wrong magnetic order, or give one to a crystal that really has none."], "values": {"refractive_index_at_long_wavelengths": 2.63, "electronic_permittivity": 6.92, "refractive_index_at_589_nm": 4.06, "refractive_index_at_589_nm_by_polarisation": {"nearly perpendicular to the bc plane": 2.21, "at 3° from c": 2.7, "along b": 6.11}, "birefringence_at_long_wavelengths": 1.04, "birefringence_at_589_nm": 3.908, "abbe_number": null, "onset_of_direct_absorption_at_1_per_μm_eV": 1.52, "onset_above_band_gap_eV": 0.04, "onset_of_direct_absorption_at_10_per_μm_eV": 2.23, "direct_absorption_at_589_nm_per_μm": 0.35, "efficiency_of_an_ideal_solar_cell_0.5_μm_thick_by_direct_absorption_percent": 26.9}, "structure": {"cell": {"a": 12.19, "b": 3.709, "c": 6.733, "beta": 107.04}, "sites": [["Na", "2a", 0, 0, 0], ["Os", "2d", 0, 0.5, 0.5], ["O", "2c", 0, 0, 0.5], ["Cl", "4i", 0.3573, 0, 0.1807], ["Cl", "4i", 0.364, 0, 0.6828]], "relaxed_in": "r²SCAN+rVV10", "starting_structure": "a guess, made by putting other elements into another crystal's structure, and relaxing or resizing it with learned potentials"}, "ground_state": {"method": "r²SCAN+rVV10", "program": "dft", "energy_above_hull_meV_per_atom": 0, "magnetic_order": "antiferromagnetic"}, "notes_on_the_results": {"notes": ["Every transition is moved up by 1.08 eV, which makes the least direct gap 1.52 eV, as in HSE06. The band gap in HSE06 is 1.47 eV, and without phonons nothing is absorbed between the two.", "The transition across r²SCAN+rVV10's least direct gap is weak: its Kane energy 2|p|²/m is 0.06 eV, as a mean over polarisations. The first transition at that point whose mean Kane energy is 1 eV or more lies 0.76 eV higher.", "Some polarisation reaches 1 per μm at 1.52 eV, and at 1.70 eV all of them do, a spread of 0.19 eV. The first polarisation lies at 38° from b and the last at 13° from c, 87° apart.", "Up to 9 eV, the mean ε₂, smoothed by 0.1 eV, has 6 peaks, of which the lowest in energy and the most prominent are 1.2 at 1.7 eV, 22 at 2.3 eV, 3.8 at 5.8 eV and 3.1 at 7.6 eV.", "Light of 589 nm lies above the direct gap, so the index there is the real part of a complex one, which we haven't tested and which can change fast with the wavelength. The mean index doesn't rise from 656 nm to 486, where it is 3.34 and 2.26, so it has no Abbe number.", "Sunlight (AM1.5G) offers 30.0 mA/cm² above the band gap of 1.47 eV, of which a film 500 nm thick on a mirror, with no reflection at its front, absorbs 25.0. With only the radiative loss of a perfect absorber with that gap, a film's efficiency would be 26.9%. That is as uncertain as the absorption near the edge."]}, "run_times": {"this_property": ["HSE06 single point with band energies (14 atoms, 36 k-points, bands at 8 k-points, spin-polarised): 38 s on 16 vCPUs (AMD EPYC).", "r²SCAN+rVV10 single point with independent-particle optics (14 atoms, 192 k-points, 125 bands, k·p interpolation between the k-points, spin-polarised): 74 s on 16 vCPUs (Intel Xeon).", "r²SCAN+rVV10 single point with independent-particle optics (14 atoms, 192 k-points, 1 k-point for the optics, 28 empty bands, spin-polarised): 42 s on 16 vCPUs (AMD EPYC).", "Together these used 41 vCPU-minutes."]}}